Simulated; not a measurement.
{"formula": "Cs4Cd3F10", "space_group": "I4/mmm", "property": "band gap", "method": {"name": "HSE06, without phonons or spin–orbit coupling, but for the values that name the coupling", "program": "dft"}, "notes": ["Coordinates of k are in the reciprocal axes of the conventional cell."], "values": {"band_gap_eV": 5.64, "gap_type": "indirect", "valence_top_at": "zone-boundary point k = (0.5, 0.5, 0.5)", "conduction_bottom_at": "Γ", "least_direct_gap_eV": 6.58, "least_direct_gap_at": "Γ", "band_gap_with_spin_orbit_eV": 5.64}, "structure": {"cell": {"a": 4.48, "c": 32.597}, "sites": [["Cs", "4e", 0, 0, 0.2967], ["Cs", "4e", 0, 0, 0.4317], ["Cd", "2a", 0, 0, 0], ["Cd", "4e", 0, 0, 0.1375], ["F", "4c", 0, 0.5, 0], ["F", "4e", 0, 0, 0.0686], ["F", "4e", 0, 0, 0.2052], ["F", "8g", 0, 0.5, 0.137]], "relaxed_in": "r²SCAN", "starting_structure": "a calculated one from the Alexandria database"}, "ground_state": {"method": "r²SCAN", "program": "dft", "energy_above_hull_meV_per_atom": 0, "band_gap_eV": 4.37, "magnetic_order": "none"}, "notes_on_the_results": {"notes": ["Spin–orbit coupling doesn't change the gap in r²SCAN on this structure, and so is taken not to change HSE06's."], "on_the_method": {"known_error": "In our tests on ten ionic halides to which it gave 4 to 6 eV, HSE06 was 1.1 to 2.6 eV narrower than the measured band gap."}}, "run_times": {"this_property": ["HSE06 single point with band energies (17 atoms, 25 k-points, bands at 6 k-points): 15 s on 16 vCPUs (AMD EPYC).", "r²SCAN+SOC single point with band energies (17 atoms, 25 k-points, with a search for the band edges over many further k-points): 19 s on 16 vCPUs (AMD EPYC).", "Together these used 9.1 vCPU-minutes.", "Of these, the runs added for a study of the band edges with spin–orbit coupling (methods run: r²SCAN+SOC) used 5.1 vCPU-minutes.", "A calculation may also rest on runs that weren't added for it."]}}